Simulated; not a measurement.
{"formula": "MnIr3", "space_group": "Cmmm", "property": "magnetocrystalline anisotropy and orbital moments", "method": {"name": "r²SCAN with spin–orbit coupling, in the projected form, by second variation, summed by tetrahedra", "program": "dft", "known_error": "On 20 ferromagnetic metals in our tests, given their measured structures and orders, it had the measured easy direction for 16 and the anisotropy constant within a factor of two for 10, but another order can reverse its sign. r²SCAN has no unique form for spins that can tilt. On 60 random magnets with small cells, in the DFT code but with smearing, older PAW data and coarser k-meshes, the spin–orbit part in its multicollinear form, which we trust less, differed from the projected form's by a median of 21%, and had the other sign for 6. In the projected form, second variation came within 10% of self-consistent runs for 56 of the 58 of those that had both."}, "notes": ["In the calculated order, spins are opposed in half of the Mn–Mn pairs at 2.72 Å. The real crystal's pattern can be another.", "With so heavy an element, second variation can be a third off a self-consistent result.", "The anisotropy is for 0 K, and includes the dipolar energy. We haven't tested the orbital moments against measurements.", "An element's sites are numbered as they come in the structure.", "The remaining notes are on the crystal's structure and ground state.", "A non-collinear magnetic order, of which none was calculated, may be lower.", "r²SCAN can give a metal moments that are too large, or that the real one lacks, and can choose the wrong order."], "caution": "The crystal's structure or ground state is in some doubt; see the notes after the results.", "structure": {"cell": {"a": 5.42, "b": 7.609, "c": 2.719}, "sites": [["Mn", "2a", 0, 0, 0], ["Ir", "2b", 0.5, 0, 0], ["Ir", "4f", 0.25, 0.25, 0.5]], "relaxed_in": "r²SCAN", "starting_structure": "a calculated one from the Alexandria database"}, "values": {"anisotropy_constant_MJ_per_m3": 3.63, "anisotropy_energy_meV_per_magnetic_atom": 1.3, "easy_axis": "b", "hard_axis": "a", "direction_is_clear_of_the_k_point_error": true, "orbital_moments_μB": {"spins along b": {"Mn": 0.065, "Ir1": 0.047}, "spins along c": {"Mn": 0.08, "Ir1": 0.058}}}, "ground_state": {"method": "r²SCAN", "program": "dft", "energy_above_hull_meV_per_atom": 10, "magnetic_order": "antiferromagnetic"}, "notes_on_the_results": {"notes": ["Spin–orbit coupling is added to the collinear state by second variation. In r²SCAN the spin moments within atomic spheres are Mn ±3.61, Ir1 ±0.09 μB.", "The easiest direction is b. Spins along c cost 1.27 meV per magnetic atom more, and along a, the hardest, 3.97. The barrier between the first two is K = 3.63 MJ/m³, to within about 0.19 from the k-points and how they are summed.", "In meV per magnetic atom, the energy along c less that along b is made of +1.17 from spin–orbit coupling in second variation with smearing, +0.10 from removing the smearing and +0.00 from the dipolar fields between the atoms (without a sample's shape). Half the change in each element's spin–orbit energy is Mn −0.17, Ir +1.13. That splits what two elements cause together equally between them, and would add up to the first part if second order were exact.", "Orbital moments are means over a site's atoms, projected on orthogonalised (Löwdin) atomic orbitals, in second variation, and positive where parallel to the atom's spin.", "The dipolar part is summed over the spin density of the run without spin–orbit coupling. It leaves out each atom's field on itself, taking an atom to be all the points that lie nearest to it.", "In its projected form, r²SCAN sees the spin density only along the direction that is being tested, so a tilt of the spins away from that direction has no exchange field.", "The finest k-mesh has 5,184 points. The directions' energies are summed on it by tetrahedra, which have no smearing but converge more slowly with the k-mesh. The density, the spin and orbital moments and the elements' shares have a Gaussian smearing of 0.1 eV. The PAW data and the cutoff, of 627 eV, are the defaults of the DFT code.", "The remaining notes are on the crystal's structure and ground state.", "In its magnetic order, a distortion shifts atoms by up to 0.02 Å, which is averaged out in the structure that is given."]}, "run_times": {"this_property": ["r²SCAN single point (16 atoms, 192 k-points, spin-polarised): 52 s on 8 vCPUs (Intel Xeon).", "NumPy and SciPy, dipolar sum over the spin density: 10 s on 8 vCPUs (Intel Xeon).", "r²SCAN single point with force-theorem magnetic anisotropy, continued from the converged state, 2 runs (16 atoms, 192 k-points, spin-polarised): 8.8 min (1,536-point k-mesh for the non-self-consistent bands) and 21 min (5,184-point k-mesh for the non-self-consistent bands) on 8 vCPUs (Intel Xeon).", "Together these used 4.1 vCPU-hours."]}}